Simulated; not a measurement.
{"formula": "Cu2ZnSnSeS3", "space_group": "P1", "property": "point defect", "of": {"defect": "Al on Zn's site"}, "method": {"name": "DD-RSH-CAM supercell at one k-point, with the atoms held where r²SCAN left them after a search in PBEsol, and corrected for its size", "program": "VASP 6.6.1, with our DFT code for the band gap and the permittivities, and pydefect 0.10.1 for the correction", "known_error": "Seventeen donors' levels were 0.19 eV from measured ones on average, but the six deeper than 0.1 eV were 0.4 off and the worst 1.7."}, "notes": ["Those differ slightly, which adds to the error of any difference between the runs, and can by itself fail a check.", "Only the nearest neighbours are listed, so longer bonds may be left out.", "A shallow level's depth isn't the hybrid's own, since the model takes its mass and permittivity from the study in r²SCAN.", "The remaining notes are on the crystal's structure and ground state.", "r²SCAN puts Cu's and Ag's filled d levels too high, so such a compound's gap is typically 0.6 to 1.1 eV too narrow, and can close."], "caution": "Some of these results are doubtful; see the notes after them.", "structure": {"cell": {"a": 5.484, "b": 5.479, "c": 6.722, "alpha": 114.16, "beta": 114.22, "gamma": 89.84}, "sites": [["Cu", "1a", 0, 0, 0], ["Cu", "1a", 0.2061, 0.736, 0.4715], ["Zn", "1a", 0.4732, 0.5179, 0.9916], ["Sn", "1a", 0.7311, 0.2601, 0.4845], ["Se", "1a", 0.5979, 0.1151, 0.7468], ["S", "1a", 0.1143, 0.6496, 0.7428], ["S", "1a", 0.3364, 0.3847, 0.2277], ["S", "1a", 0.8604, 0.8702, 0.2272]], "relaxed_in": "r²SCAN", "starting_structure": "a calculated one from the Materials Project"}, "values": {"host_band_gap_eV": 1.54, "stable_charges": [1, 0], "transition_levels": [{"charges": "+1/0", "above_valence_band_eV": 1.53, "below_conduction_band_eV": 0.01, "kind": "shallow donor"}]}, "ground_state": {"method": "r²SCAN", "program": "our DFT code", "energy_above_hull_meV_per_atom": 13, "magnetic_order": "none"}, "notes_on_the_results": {"notes": ["Charges from +1 to −1 were calculated, in a supercell of 48 atoms whose images lie 10.3 Å apart. There, at one mean-value k-point, away from Γ, VASP relaxed eleven defect structures with PBEsol, and then, with r²SCAN, the best at each charge that the defect held. A relaxation stops, often at its first step in the second functional, once it is predicted to gain under 4 meV more in the first or 8 meV in the second, and that gain is counted. One that runs out of steps may have up to 50 meV left. The size correction (after Kumagai and Oba) uses a static permittivity of 11.3 to 12.0 by axis, from our DFT code's perturbation theory with r²SCAN. That functional gives this crystal a direct gap of only 0.37 eV, so the permittivity is a rough one, from a coarse k-mesh that avoids the points of high symmetry.", "VASP then ran DD-RSH-CAM on three of the defect's structures and on the perfect cell, with the atoms held. Those are the states that were stable in r²SCAN or might become so, and the hybrid hasn't tested any other charge. The valence-band top is the perfect cell's highest level, moved by r²SCAN's step from its k-point to the true top, and the gap of 1.5 eV is DD-RSH-CAM's by our DFT code. These values leave out spin–orbit coupling, which hardly changes the ground state's gap. DD-RSH-CAM's share of exact exchange falls from 100% at short range to 10% at long range, which is the inverse of the crystal's electronic permittivity, and is half way between at 0.4 Å. In our tests DD-RSH-CAM gives Cu₂O its measured gap, but makes those of CuCl, CuBr and CuI 0.5 to 0.8 eV too wide.", "As the Fermi level rises through the gap, the defect's charge goes from +1 to 0. (+1/0) is shallow: no deeper state of its electron was found, and a hydrogen-like model with a calculated band mass of 0.13 free-electron masses binds it by roughly 0.014 eV. No negative state was found to be stable in the gap (though the crossing (+1/−1) lies only 0.38 eV inside the conduction band).", "Counting from the valence-band top, the study from r²SCAN's energies, in HSE06's gap of 1.2 eV, has (+1/0) shallow, about 0.014 eV from the conduction-band bottom by a hydrogen-like model.", "At a charge of +1, it has 3 S at 2.28 Å and 1 Se at 2.39 Å, where Zn had 3 S at 2.35 Å and 1 Se at 2.45 Å."]}, "run_times": {"this_property": ["Our DFT code, r²SCAN DFPT permittivity and Born charges with their ground state (8 atoms, 294 k-points, further k-points of its own for the field's response): 3.7 min on 16 vCPUs (AMD EPYC).", "Our DFT code, RPA@r²SCAN dielectric matrix at one q-point with its ground state (8 atoms, 4 k-points, 687 empty bands, 150 eV screening cutoff): 18 s on 16 vCPUs (AMD EPYC).", "Our DFT code, DD-RSH-CAM single point (8 atoms, 100 k-points): 3.1 min on 16 vCPUs (AMD EPYC).", "Our DFT code, DD-RSH-CAM's screened stand-in single point with band energies (8 atoms, 100 k-points, bands at 2 k-points): 3.2 min on 16 vCPUs (AMD EPYC).", "Our DFT code, r²SCAN single point (8 atoms, 72 k-points): 13 s on 4 vCPUs (AMD EPYC).", "Our DFT code, HSE06 single point with band energies (8 atoms, 100 k-points, bands at 2 k-points): 2.4 min on 16 vCPUs (AMD EPYC).", "Our DFT code, r²SCAN single point with band energies (8 atoms, 160 k-points, bands at 4 k-points): 27 s on 4 vCPUs (AMD EPYC).", "Our DFT code, r²SCAN DFPT permittivity and Born charges with their ground state (8 atoms, 4×4×4 k-mesh): 95 s on 16 vCPUs (AMD EPYC).", "Our DFT code, r²SCAN DFPT Γ-point phonons with their ground state (8 atoms, 4×4×4 k-mesh): 40 s on 16 vCPUs (AMD EPYC).", "pydefect, finite-size charge corrections, 12 runs: 2 to 3 s each on 4 vCPUs, summing to 32 s.", "Its runs, timed or not, include those on the perfect crystal, and the semilocal search for the defect's structures."]}}